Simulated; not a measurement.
{"formula": "CaMnSn", "space_group": "P4/nmm", "property": "electric field gradients and quadrupole couplings", "method": {"name": "r²SCAN", "program": "dft", "known_error": "In our tests on 74 crystals, none a known magnet or with a U, 83 quadrupole couplings lay typically 10% from the measured ones, but small ones can be far off, and in four salts with nearly degenerate d orbitals Fe's Mössbauer splittings were mostly 1.6 to 3 times too large."}, "notes": ["The gradients are for atoms at rest. Vzz is the tensor's principal value of largest size. A coupling is the size of eQVzz/h, for the isotope's tabulated quadrupole moment Q (Stone, IAEA, INDC(NDS)-0833, 2021).", "Spin–orbit coupling is left out, which can move the gradients at and beside Sn. In our tests it moved some heavy elements' by next to nothing, and Bi's in Bi₂Se₃ by over half.", "The gradients are those of the magnetic state, whose order, uneven filling of the orbitals or slight distortion can give a site a gradient or an asymmetry that the structure's symmetry forbids. Where it makes a site's atoms differ, the largest is given. An NQR line leaves out the hyperfine field of that order, which would split it.", "The remaining notes are on the crystal's structure and ground state.", "The ground state's two gaps alone don't show whether spin–orbit coupling has inverted the bands.", "r²SCAN can choose the wrong magnetic order, or give one to a crystal that really has none."], "caution": "The crystal's structure or ground state is in some doubt; see the notes after the results.", "values": {"sites": {"Ca": {"Vzz_1e21_V_per_m2": 0.34, "asymmetry": 0.0, "isotope": "43Ca", "quadrupole_coupling_size_MHz": 0.331, "highest_NQR_line_MHz": 0.071}, "Mn": {"Vzz_1e21_V_per_m2": 0.47, "asymmetry": 0.0, "Vzz_axis": "along c", "isotope": "55Mn", "quadrupole_coupling_size_MHz": 3.77, "highest_NQR_line_MHz": 1.13}, "Sn": {"Vzz_1e21_V_per_m2": 1.83, "asymmetry": 0.0}}}, "structure": {"origin_choice": 2, "cell": {"a": 4.507, "c": 7.428}, "sites": [["Ca", "2c", 0.25, 0.25, 0.3267], ["Mn", "2a", 0.75, 0.25, 0], ["Sn", "2c", 0.25, 0.25, 0.7737]], "relaxed_in": "r²SCAN", "starting_structure": "a measured one from the Crystallography Open Database"}, "ground_state": {"method": "r²SCAN", "program": "dft", "energy_above_hull_meV_per_atom": 0, "magnetic_order": "antiferromagnetic"}, "notes_on_the_results": {"notes": ["By Löwdin's projections, Mn's d orbitals hold 5.48 electrons, and dxy + dx²−y² − (dxz + dyz)/2 − dz² is +0.01, with z along the axis of Vzz. These counts move charge from anions to cations, so they compare only between sites with like neighbours, and to about 0.03 electron. A positive imbalance makes Vzz more positive, but uneven p orbitals, which aren't counted, often outweigh it.", "The remaining notes are on the crystal's structure and ground state.", "Calculated moments can open a gap as narrow as this crystal's in one that is really a metal, as r²SCAN's do in TaSe₂, though a real gap may also be wider."]}, "run_times": {"this_property": ["r²SCAN single point with electric field gradients (12 atoms, 128 k-points, spin-polarised): 13 s on 4 vCPUs (AMD EPYC).", "r²SCAN single point (12 atoms, 128 k-points, spin-polarised): 19 s on 4 vCPUs (AMD EPYC).", "Together these used 2.1 vCPU-minutes."]}}